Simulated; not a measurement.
{"formula": "Sr3SiCl2", "space_group": "Immm", "property": "Bader charges", "method": {"name": "r²SCAN+rVV10, with Bader's analysis of the density", "program": "our DFT code", "known_error": "In our tests on over 100 crystals, our DFT code's and VASP's mean charges of an element differed by 0.01 e in the median, and by about 0.3 e at most, in perchlorates, where our DFT code's match a calculation with all the electrons."}, "notes": ["A Bader charge is not an oxidation state: in a salt it's usually smaller, and in an alloy it also counts how the atoms share the space.", "Our own script averages the atoms' charges, and gives any maximum of the density on a bond between two like atoms of a non-metal or metalloid to those atoms."], "caution": "The crystal's structure or ground state is in some doubt; see the notes after the results.", "structure": {"cell": {"a": 4.531, "b": 6.138, "c": 13.209}, "sites": [["Sr", "2a", 0, 0, 0], ["Sr", "4i", 0, 0, 0.3466], ["Si", "2d", 0.5, 0, 0.5], ["Cl", "4j", 0.5, 0, 0.1732]], "relaxed_in": "r²SCAN+rVV10", "starting_structure": "a calculated one, made by putting other elements into a structure from the Materials Project or the Crystallography Open Database and relaxing it with the learned potential PET-OMat"}, "values": {"mean_charges_e": {"Sr": 1.42, "Si": -2.4, "Cl": -0.94}, "mean_basin_volumes_Å3": {"Sr": 21.2, "Si": 50.5, "Cl": 34.7}}, "ground_state": {"method": "r²SCAN+rVV10", "program": "our DFT code", "energy_above_hull_meV_per_atom": 32, "magnetic_order": "none"}, "notes_on_the_results": {"notes": ["The remaining notes are on the crystal's structure and ground state.", "In r²SCAN+rVV10, a gap as narrow as this crystal's is often half the real one, or less."]}, "run_times": {"this_property": ["Our DFT code, r²SCAN+rVV10 single point with Bader charges (6 atoms, 480 k-points): 26 s on 4 vCPUs (Intel Xeon)."]}}